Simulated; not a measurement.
{"formula": "CuAgAuZn3", "space_group": "P2_1/m", "property": "orbital make-up of the electronic states", "method": {"name": "r²SCAN, with Löwdin's projections of the states", "program": "our DFT code", "known_error": "In our tests on 61 crystals, our DFT code and VASP agreed within 0.05 eV on a centre and 1 point on a share nine times in ten, but another choice of orbitals often changes a share by 10 to 60% of itself, and typically moves a centre by 0.1 eV, or by 0.3 for an early metal's d and 0.7 for a metal's p."}, "notes": ["Our DFT code projects the states on free atoms' orbitals, made orthogonal by Löwdin's method, and our own script averages over energy, so counts and shares are approximate.", "A shell's centre is the mean energy of the middle 80% of its filled states, over all its element's atoms, and its marks are the means around their 10% and 90% points. Its count includes its share of the bonds, so a formally empty shell has one too.", "In our tests against measurement (in arXiv:1505.05245 and arXiv:2007.11150), r²SCAN put the d states of Zn and Cd 1.6 to 3.2 eV too high.", "Energies are from the Fermi level, and states are counted down to −12 eV, or −17 for Zn 3d. A shell may have gaps between its marks, so its centre is a mean and needn't be a level. Weight in a distant band can pull a mark far out, and the centre too.", "Densities of states are of both spins, and are converged to about 5%, except beside narrow peaks and in dips. Those at the Fermi level are averaged over about 0.1 eV, so beside a steep edge they take in its tail.", "These states are calculated without spin–orbit coupling, which would split Au 5d."], "caution": "Some of these results are doubtful; see the notes after them.", "values": {"filled_shells": {"Cu 3d": {"electrons_per_atom": 9.8, "centre_eV": -3.15, "lower_mark_eV": -4.2, "upper_mark_eV": -2.5}, "Ag 4d": {"electrons_per_atom": 9.9, "centre_eV": -5.22, "lower_mark_eV": -6.7, "upper_mark_eV": -3.5}, "Au 5d": {"electrons_per_atom": 9.8, "centre_eV": -5.07, "lower_mark_eV": -7.1, "upper_mark_eV": -3.3}, "Zn 3d": {"electrons_per_atom": 10.0, "centre_eV": -7.79, "lower_mark_eV": -8.3, "upper_mark_eV": -7.1}}, "states_at_the_fermi_level_per_eV_per_atom": 0.26, "mean_states_per_eV_per_atom_in_ranges_from_the_fermi_level": {"−1.5 to 0 eV": 0.29, "−0.3 to 0 eV": 0.27, "0 to 0.3 eV": 0.29, "0 to 1.5 eV": 0.25}, "shares_at_the_fermi_level_percent": {"Cu 3d": 4, "Au 5d": 4, "Ag 4d": 2, "Zn 3d": 1, "the rest": 88}, "states_at_the_fermi_level_per_eV_per_atom_of_its_element": {"Cu 3d": 0.068, "Ag 4d": 0.039, "Au 5d": 0.064, "Zn 3d": 0.006}}, "structure": {"cell": {"a": 7.94, "b": 2.85, "c": 8.263, "beta": 106.8}, "sites": [["Cu", "2e", 0.1352, 0.25, 0.2789], ["Ag", "2e", 0.1169, 0.25, 0.6234], ["Au", "2e", 0.6235, 0.25, 0.1355], ["Zn", "2e", 0.1133, 0.25, 0.9497], ["Zn", "2e", 0.635, 0.25, 0.796], ["Zn", "2e", 0.6373, 0.25, 0.4791]], "relaxed_in": "r²SCAN", "starting_structure": "a calculated one from the Alexandria database"}, "ground_state": {"method": "r²SCAN", "program": "our DFT code", "energy_above_hull_meV_per_atom": 109, "magnetic_order": "none"}, "notes_on_the_results": {"notes": ["Within 1.5 eV of the Fermi level the density of states, per eV and atom and averaged over about 0.1 eV, is highest (0.33) at −1.45 eV. Within 1.5 eV of the Fermi level it is lowest (0.22) at +0.65 eV.", "The rest of the states lies in shells that aren't named, such as most elements' outer s, or in no orbital, as between the atoms. At the Fermi level it is so large that the named shells are a poor description. Most metals' empty p shells aren't projected on, so their neighbours' counts and shares take in part of that weight.", "The remaining notes are on the crystal's structure and ground state.", "Started from a learned potential's guess instead, DFT relaxes the crystal into another form, with space group P2_1/m and 14.60 Å³ per atom, which is 68 meV per atom lower, and which the energy above the hull doesn't count."]}, "run_times": {"this_property": ["Our DFT code, r²SCAN single point with density of states (12 atoms, 300 k-points, 1,863-point k-mesh for the density of states): 81 s on 16 vCPUs (Intel Xeon)."]}}